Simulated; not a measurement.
{"series": "Core levels of the products of the adsorption of compounds of Ru on bare RuAl(110)", "what_changes": "the ligands", "about": "These values are gathered from the members' own records, and the series may have further members that aren't given here. A pair of members is compared in the methods that have both. The methods disagree on it if two put it in opposite orders, each by more than any stated margin, and it's otherwise too close to tell if one is within that margin. Signs are counted likewise. A percentage is null where the mean size is within the margin. Agreement between methods doesn't show that they're right.", "quantities": [{"quantity": "Ru 3d5/2 binding energy from the Fermi level, in eV", "methods_and_checks": ["Plane-wave PAW DFT in VASP 6.6.1, as the difference of total energies with and without a core hole, corrected on a surface for the hole's periodic images. Each functional takes the same structure, which r²SCAN+rVV10 in our DFT code relaxed, mostly from a learned potential's proposal. Each element's binding energies are tied to one measured line, so the functionals' agreement on their size shows little, and it's their changes between members that test them. The runs have a frozen core, and on our test molecules r²SCAN's 2p shifts of Al, Si, P and S were on average 6 to 7% larger than all-electron PySCF's, by up to 0.6 eV, and some metals' were off by as large a share or more. A small shift whose initial- and final-state parts nearly cancel can be off by a larger one. A member with unlike atoms of an element gives the sort that its note names. Unless the quantity names an element, that atom can be of another element from one member to the next, as the one that binds comes first. Outside metals each face has its own zero, its vacuum level, so a change of binding energy between faces includes that of their potentials, and spectra wouldn't show it as it stands. Members can differ in their site and coverage, and their own records have the known errors."], "members": [{"member": "RuO4", "note": "3d5/2 of Ru in O3Ru, bonded to 3 O, and to 2 Ru of the surface; its sort is unchecked against measurements", "r²SCAN": 280.94, "RPBE": 280.8, "PBEsol": 280.77}, {"member": "RuCp2", "note": "3d5/2 of Ru in C10H9Ru, bonded to 8 C, and to 2 Al and 2 Ru of the surface; its sort is unchecked against measurements", "r²SCAN": 280.06, "RPBE": 280.04, "PBEsol": 280.0}, {"member": "Ru(dmbd)(CO)3", "note": "3d5/2 of Ru in C8H10O2Ru, bonded to 6 C, and to 2 Al of the surface; its sort is unchecked against measurements", "r²SCAN": 279.78, "RPBE": 279.78, "PBEsol": 279.72}, {"member": "Ru(C6H6)(chd)", "note": "3d5/2 of Ru in C12H13Ru, bonded to 7 C, and to 2 Al and Ru of the surface; its sort is unchecked against measurements", "r²SCAN": 279.84, "RPBE": 279.84, "PBEsol": 279.79}, {"member": "Ru(EtCp)2", "note": "3d5/2 of Ru in C14H17Ru, bonded to 8 C, and to 2 Al and Ru of the surface; its sort is unchecked against measurements", "r²SCAN": 280.02, "RPBE": 280.0, "PBEsol": 279.96}], "agreement": {"margin": 0.1, "all methods": {"on_each_member's_sign": {"agree": 5, "disagree": 0}, "on_each_pair's_order": {"agree": 8, "disagree": 0, "too_close_to_tell": 2}}, "RPBE against r²SCAN": {"on_each_member's_sign": {"agree": 5, "disagree": 0}, "on_each_pair's_order": {"agree": 8, "disagree": 0, "too_close_to_tell": 2}, "mean_difference": -0.036, "mean_absolute_difference_as_percent_of_the_mean_size": 0.0, "mean_absolute_difference_in_changes_between_members_as_percent_of_their_mean_size": 11.8}, "PBEsol against r²SCAN": {"on_each_member's_sign": {"agree": 5, "disagree": 0}, "on_each_pair's_order": {"agree": 8, "disagree": 0, "too_close_to_tell": 2}, "mean_difference": -0.08, "mean_absolute_difference_as_percent_of_the_mean_size": 0.0, "mean_absolute_difference_in_changes_between_members_as_percent_of_their_mean_size": 9.4}}}, {"quantity": "shift of the named atom's line from the free molecule's, in eV", "methods_and_checks": ["Plane-wave PAW DFT in VASP 6.6.1, as the difference of total energies with and without a core hole, corrected on a surface for the hole's periodic images. Each functional takes the same structure, which r²SCAN+rVV10 in our DFT code relaxed, mostly from a learned potential's proposal. Each element's binding energies are tied to one measured line, so the functionals' agreement on their size shows little, and it's their changes between members that test them. The runs have a frozen core, and on our test molecules r²SCAN's 2p shifts of Al, Si, P and S were on average 6 to 7% larger than all-electron PySCF's, by up to 0.6 eV, and some metals' were off by as large a share or more. A small shift whose initial- and final-state parts nearly cancel can be off by a larger one. A member with unlike atoms of an element gives the sort that its note names. Unless the quantity names an element, that atom can be of another element from one member to the next, as the one that binds comes first. Outside metals each face has its own zero, its vacuum level, so a change of binding energy between faces includes that of their potentials, and spectra wouldn't show it as it stands. Members can differ in their site and coverage, and their own records have the known errors."], "members": [{"member": "RuO4", "note": "3d5/2 of Ru in O3Ru, bonded to 3 O, and to 2 Ru of the surface; counted from free RuO4's Ru bonded to 4 O; its sort is unchecked against measurements", "r²SCAN": -9.96, "RPBE": -9.5, "PBEsol": -9.27}, {"member": "RuCp2", "note": "3d5/2 of Ru in C10H9Ru, bonded to 8 C, and to 2 Al and 2 Ru of the surface; counted from free RuCp2's Ru bonded to 10 C; its sort is unchecked against measurements", "r²SCAN": -0.96, "RPBE": -1.03, "PBEsol": -0.92}, {"member": "Ru(dmbd)(CO)3", "note": "3d5/2 of Ru in C8H10O2Ru, bonded to 6 C, and to 2 Al of the surface; counted from free Ru(dmbd)(CO)3's Ru bonded to 7 C; its sort is unchecked against measurements", "r²SCAN": -2.88, "RPBE": -2.85, "PBEsol": -2.7}, {"member": "Ru(C6H6)(chd)", "note": "3d5/2 of Ru in C12H13Ru, bonded to 7 C, and to 2 Al and Ru of the surface; counted from free Ru(C6H6)(chd)'s Ru bonded to 10 C; its sort is unchecked against measurements", "r²SCAN": -0.76, "RPBE": -0.87, "PBEsol": -0.75}, {"member": "Ru(EtCp)2", "note": "3d5/2 of Ru in C14H17Ru, bonded to 8 C, and to 2 Al and Ru of the surface; counted from free Ru(EtCp)2's Ru bonded to 10 C; its sort is unchecked against measurements", "r²SCAN": -0.72, "RPBE": -0.78, "PBEsol": -0.67}], "agreement": {"margin": 0.1, "all methods": {"on_each_member's_sign": {"agree": 5, "disagree": 0}, "on_each_pair's_order": {"agree": 9, "disagree": 0, "too_close_to_tell": 1}}, "RPBE against r²SCAN": {"on_each_member's_sign": {"agree": 5, "disagree": 0}, "on_each_pair's_order": {"agree": 9, "disagree": 0, "too_close_to_tell": 1}, "mean_difference": 0.05, "mean_absolute_difference_as_percent_of_the_mean_size": 4.8, "mean_absolute_difference_in_changes_between_members_as_percent_of_their_mean_size": 6.0}, "PBEsol against r²SCAN": {"on_each_member's_sign": {"agree": 5, "disagree": 0}, "on_each_pair's_order": {"agree": 9, "disagree": 0, "too_close_to_tell": 1}, "mean_difference": 0.194, "mean_absolute_difference_as_percent_of_the_mean_size": 6.3, "mean_absolute_difference_in_changes_between_members_as_percent_of_their_mean_size": 7.3}}}, {"quantity": "O 1s binding energy from the Fermi level, in eV", "methods_and_checks": ["Plane-wave PAW DFT in VASP 6.6.1, as the difference of total energies with and without a core hole, corrected on a surface for the hole's periodic images. Each functional takes the same structure, which r²SCAN+rVV10 in our DFT code relaxed, mostly from a learned potential's proposal. Each element's binding energies are tied to one measured line, so the functionals' agreement on their size shows little, and it's their changes between members that test them. The runs have a frozen core, and on our test molecules r²SCAN's 2p shifts of Al, Si, P and S were on average 6 to 7% larger than all-electron PySCF's, by up to 0.6 eV, and some metals' were off by as large a share or more. A small shift whose initial- and final-state parts nearly cancel can be off by a larger one. A member with unlike atoms of an element gives the sort that its note names. Unless the quantity names an element, that atom can be of another element from one member to the next, as the one that binds comes first. Outside metals each face has its own zero, its vacuum level, so a change of binding energy between faces includes that of their potentials, and spectra wouldn't show it as it stands. Members can differ in their site and coverage, and their own records have the known errors."], "members": [{"member": "RuO4", "note": "1s of O, bonded to Al and 2 Ru of the surface; its sort is unchecked against measurements", "r²SCAN": 529.81, "RPBE": 529.9, "PBEsol": 530.11}, {"member": "Ru(dmbd)(CO)3", "note": "1s of O in C8H10O2Ru, bonded to C, and to Ru of the surface; its sort is unchecked against measurements", "r²SCAN": 530.71, "RPBE": 530.74, "PBEsol": 530.9}], "agreement": {"margin": 0.1, "all methods": {"on_each_member's_sign": {"agree": 2, "disagree": 0}, "on_each_pair's_order": {"agree": 1, "disagree": 0}}, "RPBE against r²SCAN": {"on_each_member's_sign": {"agree": 2, "disagree": 0}, "on_each_pair's_order": {"agree": 1, "disagree": 0}, "mean_difference": 0.06, "mean_absolute_difference_as_percent_of_the_mean_size": 0.0, "mean_absolute_difference_in_changes_between_members_as_percent_of_their_mean_size": 6.7}, "PBEsol against r²SCAN": {"on_each_member's_sign": {"agree": 2, "disagree": 0}, "on_each_pair's_order": {"agree": 1, "disagree": 0}, "mean_difference": 0.245, "mean_absolute_difference_as_percent_of_the_mean_size": 0.0, "mean_absolute_difference_in_changes_between_members_as_percent_of_their_mean_size": 12.2}}}, {"quantity": "shift from the substrate's own line, of a surface atom that the species has changed, in eV", "methods_and_checks": ["Plane-wave PAW DFT in VASP 6.6.1, as the difference of total energies with and without a core hole, corrected on a surface for the hole's periodic images. Each functional takes the same structure, which r²SCAN+rVV10 in our DFT code relaxed, mostly from a learned potential's proposal. Each element's binding energies are tied to one measured line, so the functionals' agreement on their size shows little, and it's their changes between members that test them. The runs have a frozen core, and on our test molecules r²SCAN's 2p shifts of Al, Si, P and S were on average 6 to 7% larger than all-electron PySCF's, by up to 0.6 eV, and some metals' were off by as large a share or more. A small shift whose initial- and final-state parts nearly cancel can be off by a larger one. A member with unlike atoms of an element gives the sort that its note names. Unless the quantity names an element, that atom can be of another element from one member to the next, as the one that binds comes first. Outside metals each face has its own zero, its vacuum level, so a change of binding energy between faces includes that of their potentials, and spectra wouldn't show it as it stands. Members can differ in their site and coverage, and their own records have the known errors."], "members": [{"member": "RuO4", "note": "3d5/2 of surface Ru bonded to 6 Al and 4 Ru, and to O of the species; its sort is unchecked against measurements", "r²SCAN": 0.33, "RPBE": 0.29, "PBEsol": 0.3}, {"member": "RuCp2", "note": "3d5/2 of surface Ru bonded to 6 Al and 4 Ru, and to 2 C and Ru of the species; its sort is unchecked against measurements", "r²SCAN": 0.46, "RPBE": 0.44, "PBEsol": 0.44}, {"member": "Ru(dmbd)(CO)3", "note": "2p3/2 of surface Al bonded to 6 Ru and 4 Al, and to 2 C and Ru of the species; its sort is unchecked against measurements", "r²SCAN": 0.64, "RPBE": 0.61, "PBEsol": 0.61}, {"member": "Ru(C6H6)(chd)", "note": "3d5/2 of surface Ru bonded to H, 6 Al and 4 Ru, and to C of the species; its sort is unchecked against measurements", "r²SCAN": 0.39, "RPBE": 0.37, "PBEsol": 0.35}, {"member": "Ru(EtCp)2", "note": "3d5/2 of surface Ru bonded to 6 Al and 4 Ru, and to 2 C and Ru of the species; its sort is unchecked against measurements", "r²SCAN": 0.49, "RPBE": 0.46, "PBEsol": 0.46}], "agreement": {"margin": 0.1, "all methods": {"on_each_member's_sign": {"agree": 5, "disagree": 0}, "on_each_pair's_order": {"agree": 6, "disagree": 0, "too_close_to_tell": 4}}, "RPBE against r²SCAN": {"on_each_member's_sign": {"agree": 5, "disagree": 0}, "on_each_pair's_order": {"agree": 6, "disagree": 0, "too_close_to_tell": 4}, "mean_difference": -0.028, "mean_absolute_difference_as_percent_of_the_mean_size": 6.1, "mean_absolute_difference_in_changes_between_members_as_percent_of_their_mean_size": 6.9}, "PBEsol against r²SCAN": {"on_each_member's_sign": {"agree": 5, "disagree": 0}, "on_each_pair's_order": {"agree": 6, "disagree": 0, "too_close_to_tell": 4}, "mean_difference": -0.03, "mean_absolute_difference_as_percent_of_the_mean_size": 6.5, "mean_absolute_difference_in_changes_between_members_as_percent_of_their_mean_size": 5.6}}}, {"quantity": "C 1s binding energy from the Fermi level, in eV", "methods_and_checks": ["Plane-wave PAW DFT in VASP 6.6.1, as the difference of total energies with and without a core hole, corrected on a surface for the hole's periodic images. Each functional takes the same structure, which r²SCAN+rVV10 in our DFT code relaxed, mostly from a learned potential's proposal. Each element's binding energies are tied to one measured line, so the functionals' agreement on their size shows little, and it's their changes between members that test them. The runs have a frozen core, and on our test molecules r²SCAN's 2p shifts of Al, Si, P and S were on average 6 to 7% larger than all-electron PySCF's, by up to 0.6 eV, and some metals' were off by as large a share or more. A small shift whose initial- and final-state parts nearly cancel can be off by a larger one. A member with unlike atoms of an element gives the sort that its note names. Unless the quantity names an element, that atom can be of another element from one member to the next, as the one that binds comes first. Outside metals each face has its own zero, its vacuum level, so a change of binding energy between faces includes that of their potentials, and spectra wouldn't show it as it stands. Members can differ in their site and coverage, and their own records have the known errors."], "members": [{"member": "RuCp2", "note": "1s of C in C10H9Ru, bonded to H and 2 C, and to 2 Ru of the surface; its sort is unchecked against measurements", "r²SCAN": 284.66, "RPBE": 284.7, "PBEsol": 284.83}, {"member": "Ru(dmbd)(CO)3", "note": "1s of C in CO, bonded to O, and to 2 Ru of the surface; its sort is unchecked against measurements", "r²SCAN": 285.43, "RPBE": 285.37, "PBEsol": 285.57}, {"member": "Ru(C6H6)(chd)", "note": "1s of C in C12H13Ru, bonded to 2 C and Ru, and to Ru of the surface; its sort is unchecked against measurements", "r²SCAN": 284.16, "RPBE": 284.2, "PBEsol": 284.38}, {"member": "Ru(EtCp)2", "note": "1s of C in C14H17Ru, bonded to H and 2 C, and to 2 Ru of the surface; its sort is unchecked against measurements", "r²SCAN": 284.63, "RPBE": 284.67, "PBEsol": 284.81}], "agreement": {"margin": 0.1, "all methods": {"on_each_member's_sign": {"agree": 4, "disagree": 0}, "on_each_pair's_order": {"agree": 5, "disagree": 0, "too_close_to_tell": 1}}, "RPBE against r²SCAN": {"on_each_member's_sign": {"agree": 4, "disagree": 0}, "on_each_pair's_order": {"agree": 5, "disagree": 0, "too_close_to_tell": 1}, "mean_difference": 0.015, "mean_absolute_difference_as_percent_of_the_mean_size": 0.0, "mean_absolute_difference_in_changes_between_members_as_percent_of_their_mean_size": 7.8}, "PBEsol against r²SCAN": {"on_each_member's_sign": {"agree": 4, "disagree": 0}, "on_each_pair's_order": {"agree": 5, "disagree": 0, "too_close_to_tell": 1}, "mean_difference": 0.177, "mean_absolute_difference_as_percent_of_the_mean_size": 0.1, "mean_absolute_difference_in_changes_between_members_as_percent_of_their_mean_size": 6.5}}}]}